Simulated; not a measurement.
{"formula": "PuCl3", "space_group": "P6_3/m", "property": "surface energy and band edges", "of": {"face": "(1 0 -1 0)", "termination": "Cl, with Pu at 0.37 Å beneath it as cut"}, "method": {"name": "r²SCAN on a slab", "program": "dft"}, "notes": ["The cut breaks 19.0 Pu–Cl (2.90 to 2.93 Å) bonds per nm², for the two new faces together.", "The slab is bare and stoichiometric. A learned potential (PET-OMat) chose its cut and starting positions, from which r²SCAN relaxed it.", "The values leave out spin–orbit coupling.", "The remaining notes are on the crystal's structure and ground state.", "A partly filled 5f shell has several states in r²SCAN, and a calculation can end in one that is up to 0.1 eV per atom above the lowest, with another gap and another ranking of the magnetic orders.", "r²SCAN puts the filled 5f levels of plutonium too high and the empty ones too low, so the real gap may be much wider than r²SCAN's, as it was by 1.5 to 2 eV in our tests of three dioxides.", "With spin–orbit coupling a gap in r²SCAN is usually too narrow, so it needn't be nearer the real one than the gap without.", "r²SCAN can choose the wrong magnetic order, or give one to a crystal that really has none."], "caution": "Some of these results are doubtful; see the notes after them.", "values": {"surface_energy_J_per_m2": null, "ionisation_energy_eV": null, "electron_affinity_eV": null}, "structure": {"cell": {"a": 7.412, "c": 4.284}, "sites": [["Pu", "2c", "1/3", "2/3", 0.25], ["Cl", "6h", 0.3895, 0.0853, 0.25]], "relaxed_in": "r²SCAN", "starting_structure": "a measured one from the Crystallography Open Database", "slab": {"atoms": 16, "thickness_A": 12.9, "surface_cell": {"a": 4.28, "b": 7.39, "gamma": 90.0}}}, "ground_state": {"method": "r²SCAN", "program": "dft", "energy_above_hull_meV_per_atom": 0, "magnetic_order": "ferromagnetic", "kind_of_order_is_decided_in_this_method": false}, "notes_on_the_results": {"notes": ["The slab, or the cell that it's set against, may not have kept the crystal's state of spins and orbitals, since the slab has under a quarter of that cell's gap. So its figures are unreliable, and none is given as a value.", "The remaining notes are on the crystal's structure and ground state.", "The ground state's moments on plutonium are the spins alone, without the orbital moments that spin–orbit coupling brings. The real moments on plutonium, and their order, may be quite different, or they may vanish.", "A distortion to a lower symmetry strains the crystal by up to 0.7% and shifts atoms by up to 0.04 Å, which is averaged out in the structure that is given."], "on_the_method": {"known_error": "None applies, since it gives no value."}}, "run_times": {"this_property": ["The learned potential PET-OMat, first guess at the structure, which DFT may not use (8 atoms): 11 s on 4 vCPUs (AMD EPYC).", "The learned potential PET-OMat, screening and relaxations of candidate slabs, 3 runs (at most 96 atoms): from 65 s (1 face) to 5.5 min (14 faces) on 16 vCPUs (AMD EPYC), summing to 8.0 min.", "r²SCAN relaxation in a fixed cell, 6 runs (spin-polarised, cell with vacuum): from 2.5 min (16 atoms, 18 k-points, 4 steps) to 23 min (24 atoms, 12 k-points, 4 steps) on 16 vCPUs, summing to 52 min.", "r²SCAN relaxation in a fixed cell, 2 runs (40 atoms, 12 k-points, spin-polarised, cell with vacuum, 4 steps): 82 min to 2.5 h each on 32 vCPUs (Intel Xeon).", "r²SCAN single point, 9 runs (spin-polarised): from 22 s (8 atoms, 210 k-points) to 13 min (40 atoms, 14 k-points, cell with vacuum) on 16 vCPUs (AMD EPYC), summing to 37 min.", "r²SCAN single point, 2 runs (spin-polarised): 82 s (8 atoms, 168 k-points) and 8.8 min (16 atoms, 12 k-points, cell with vacuum) on 4 vCPUs (AMD EPYC).", "r²SCAN single point, 2 runs (40 atoms, 21 k-points, spin-polarised, cell with vacuum): 43 min to 1.8 h each on 32 vCPUs (Intel Xeon).", "r²SCAN single point with band energies, 2 runs (spin-polarised, cell with vacuum): 3.4 min (24 atoms, 28 k-points, bands at 26 k-points) and 6.3 min (40 atoms, 21 k-points, bands at 21 k-points) on 16 vCPUs (AMD EPYC).", "r²SCAN single point with band energies, 2 runs (8 atoms, bands at 1 k-point, spin-polarised): 49 s (45 k-points) and 89 s (96 k-points) on 4 vCPUs (Intel Xeon).", "r²SCAN single point with band energies (40 atoms, 21 k-points, bands at 21 k-points, spin-polarised, cell with vacuum): 19 min on 32 vCPUs (AMD EPYC).", "HSE06 single point with band energies, 2 runs (8 atoms, 45 k-points, bands at 6 k-points, spin-polarised): 1.8 to 2.1 min each on 16 vCPUs.", "PBEsol+U single point, 2 runs (8 atoms, 12 k-points, spin-polarised): 8 to 14 s each on 4 vCPUs (AMD EPYC).", "PBEsol+U search for the lowest filling of the orbitals (8 atoms, 12 k-points, spin-polarised, light settings): 36 s on 4 vCPUs (AMD EPYC).", "HSE06 single point, with its SCF unconverged, 3 runs (spin-polarised, cell with vacuum): from 94 s (16 atoms, 12 k-points) to 7.3 min (24 atoms, 8 k-points) on 16 vCPUs (AMD EPYC), summing to 12 min.", "HSE06 single point (16 atoms, 12 k-points, spin-polarised, cell with vacuum): 46 min on 16 vCPUs (AMD EPYC).", "r²SCAN relaxation in a fixed cell, with its SCF unconverged, 3 runs (12 k-points, spin-polarised, cell with vacuum): from 9.6 min (24 atoms, 3 steps) to 15 min (40 atoms) on 16 vCPUs (AMD EPYC), summing to 37 min.", "r²SCAN single point, with its SCF unconverged, 2 runs (40 atoms, 21 k-points, spin-polarised, cell with vacuum): 12 min to 2.3 h each on 16 vCPUs.", "r²SCAN single point with band energies, with its SCF unconverged (40 atoms, 21 k-points, bands at 21 k-points, spin-polarised, cell with vacuum): 11 min on 16 vCPUs (Intel Xeon).", "Together these used 310 vCPU-hours.", "These runs were for 5 cuts of its faces together."]}}